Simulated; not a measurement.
{"formula": "Mo2B3", "space_group": "Cmcm", "property": "surface energy and work function", "of": {"face": "(1 1 0)", "termination": "Mo, with Mo at 0.41 Å and B at 0.82 Å beneath it as cut"}, "method": {"name": "r²SCAN on a slab", "program": "dft", "known_error": "In our r²SCAN tests, work functions were 0.2 eV too low on average and up to 0.7 (37 faces of 16 crystals), and five elements' mean surface energies within 21% of measurement; compounds' are untested."}, "notes": ["The surface stress is rough: in our test on one face of a metal, it went from 0.8 to 1.9 N/m with the mesh and the thickness.", "The cut breaks 60.6 Mo–B (2.26 to 2.48 Å) and 26.9 Mo–Mo (2.92 to 3.19 Å) bonds per nm², for the two new faces together.", "The slab is bare and stoichiometric. A learned potential (PET-OMat) chose its cut and starting positions, from which r²SCAN relaxed it. A reconstruction may have been missed, and no other thickness was tried."], "structure": {"cell": {"a": 3.193, "b": 19.1, "c": 3.067}, "sites": [["Mo", "4c", 0, 0.0704, 0.25], ["Mo", "4c", 0, 0.8, 0.25], ["B", "4c", 0, 0.3835, 0.25], ["B", "4c", 0, 0.4771, 0.25], ["B", "4c", 0, 0.6698, 0.25]], "relaxed_in": "r²SCAN", "starting_structure": "a guess, made by putting other elements into another crystal's structure, and relaxing or resizing it with learned potentials", "slab": {"atoms": 40, "thickness_A": 12.6, "surface_cell": {"a": 3.07, "b": 9.68, "gamma": 90.0}}}, "values": {"surface_energy_J_per_m2": 2.92, "work_function_eV": 4.41, "tensile_surface_stress_averaged_over_directions_N_per_m": 2.3, "outer_atoms_move_out_from_slab_middle_A": {"Mo": -0.33}}, "ground_state": {"method": "r²SCAN", "program": "dft", "energy_above_hull_meV_per_atom": 89, "magnetic_order": "none"}, "run_times": {"this_property": ["The learned potential PET-OMat, first guess at the structure, which DFT may not use (10 atoms): 8 s on 4 vCPUs (Intel Xeon).", "The learned potential PET-OMat, screening and relaxations of candidate slabs, 3 runs (at most 112 atoms): from 29 s (1 face) to 3.4 min (14 faces) on 16 vCPUs (AMD EPYC), summing to 4.9 min.", "r²SCAN relaxation in a fixed cell, 3 runs (cell with vacuum): from 17 s (20 atoms, 144 k-points, 7 steps) to 63 s (50 atoms, 36 k-points, 8 steps) on 16 vCPUs (AMD EPYC), summing to 2.0 min.", "r²SCAN single point, 6 runs: from 14 s (10 atoms, 2,142 k-points) to 48 s (50 atoms, 78 k-points, cell with vacuum) on 16 vCPUs (AMD EPYC), summing to 2.6 min.", "Together these used 2.6 vCPU-hours.", "These runs were for 3 cuts of its faces together."]}}